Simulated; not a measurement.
{"formula": "Cs3Ge2H4", "space_group": "C2/c", "property": "orbital make-up of the electronic states", "method": {"name": "r²SCAN+rVV10, with Löwdin's projections of the states", "program": "our DFT code", "known_error": "In our tests on 61 crystals, our DFT code and VASP agreed within 0.05 eV on a centre and 1 point on a share nine times in ten, but another choice of orbitals often changes a share by 10 to 60% of itself, and typically moves a centre by 0.1 eV, or by 0.3 for an early metal's d and 0.7 for a metal's p."}, "notes": ["Our DFT code projects the states on free atoms' orbitals, made orthogonal by Löwdin's method, and our own script averages over energy, so counts and shares are approximate."], "caution": "The crystal's structure or ground state is in some doubt; see the notes after the results.", "structure": {"cell": {"a": 13.236, "b": 9.542, "c": 9.732, "beta": 106.18}, "sites": [["Cs", "4e", 0, 0.0849, 0.25], ["Cs", "8f", 0.1631, 0.4446, 0.6737], ["Ge", "8f", 0.1578, 0.1969, 0.9819], ["H", "8f", 0.0967, 0.3424, 0.9306], ["H", "8f", 0.1474, 0.1555, 0.8184]], "relaxed_in": "r²SCAN+rVV10", "starting_structure": "a calculated one from the Alexandria database"}, "values": {"filled_shells": null, "shares_at_the_fermi_level_percent": null}, "ground_state": {"method": "r²SCAN+rVV10", "program": "our DFT code", "energy_above_hull_meV_per_atom": 85, "magnetic_order": "ferromagnetic", "kind_of_order_is_decided_in_this_method": false}, "notes_on_the_results": {"notes": ["A run for this analysis departs from the ground state's: a moment differs by 0.78 μB. So one of the two isn't converged, or they are in different states. For that reason its figures, which follow, don't count as the crystal's values. Filled states per atom, of the shells that this analysis covers, with their centre, and in brackets their mean energies around the 10% and the 90% mark: Cs 5p, 6.0 electrons at −10.99 eV (−11.33 to −10.58); Ge 4s, 1.5 electrons at −9.01 eV (−11.98 to −3.13); Ge 4p, 2.9 electrons at −3.95 eV (−7.41 to −2.01); H 1s, 1.1 electrons at −6.18 eV (−10.83 to −3.87). Energies are from the Fermi level, and states are counted down to −12 eV, or −17 for Cs 5p, Ge 4s and Ge 4p. A shell may have gaps between its marks, and a little weight in a distant band can pull either one far out.", "A run for this analysis departs from the ground state's: a moment differs by 0.78 μB. So one of the two isn't converged, or they are in different states. For that reason its figures, which follow, don't count as the crystal's values. States at the Fermi level, per eV and per atom of each element: Ge 4s 0.030, Ge 4p 0.068 and H 1s 0.018. So the states there are 3% Ge 4s, 8% Ge 4p, 4% H 1s and 84% in other orbitals. All the states, of both spins, per eV and atom: 0.190 at the Fermi level. Below it they average 0.210 over 0.3 eV and 0.074 over 1.5 eV, and above it 0.396 and 0.507. Within 1.5 eV of the Fermi level, and averaged over about 0.1 eV, that density is highest (0.65) at +1.20 eV. Unaveraged, it is under 0.002, as in a gap or a very light band, from about −1.93 to −0.73 eV. The empty d shell of Cs isn't projected on, though those of Ca, Sr and Ba are. So the other atoms' figures take in part of that weight, and can read up to about a fifth higher than they would beside one of those three.", "The remaining notes are on the crystal's structure and ground state.", "The magnetic order is undecided, since a rougher run with opposed spins, which are slight within the atomic spheres, ended near or below parallel spins and wasn't followed up. DFT often gives a metal weak moments that the real one lacks, so this one's may not be real."]}, "run_times": {"this_property": ["Our DFT code, r²SCAN+rVV10 single point with density of states, 2 runs (18 atoms, 567-point k-mesh for the density of states, spin-polarised): 5.5 min (294 k-points) and 5.7 min (100 k-points) on 16 vCPUs (Intel Xeon)."]}}